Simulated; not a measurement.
{"formula": "Ba2CrTaO6", "space_group": "P6_3/mmc", "property": "Raman spectrum", "method": {"name": "harmonic modes at Γ, from force constants by displacements in r²SCAN+U", "program": "The DFT code, with our own scripts for the modes and their symmetries", "known_error": "In our tests on 11 magnets with a gap, ten of them with a U, half of 62 measured Raman lines were met within 1.2%, and nine in ten within 3.8%."}, "notes": ["Only a few kinds of bond are examined in naming a mode's motion, so it may also stretch others.", "The magnetic order has less symmetry than the atoms, and the modes are averaged over its domains, so any splitting that it causes is left out.", "Scattering by magnons is left out.", "The values leave out spin–orbit coupling.", "The remaining notes are on the crystal's structure and ground state.", "In our tests on oxides, the gap in r²SCAN with a U missed measured ones by 0.5 eV on average, and was about as often too wide as too narrow.", "r²SCAN+U can choose the wrong magnetic order, or give one to a crystal that really has none."], "structure": {"cell": {"a": 5.749, "c": 18.85}, "sites": [["Ba", "2a", 0, 0, 0], ["Ba", "2c", "1/3", "2/3", 0.25], ["Ba", "4f", "1/3", "2/3", 0.6416], ["Cr", "4e", 0, 0, 0.1829], ["Ta", "4f", "1/3", "2/3", 0.064], ["O", "6g", 0.5, 0, 0], ["O", "6h", 0.8496, 0.6992, 0.25], ["O", "12k", 0.1699, 0.3398, 0.1209]], "relaxed_in": "r²SCAN+U (U = 1 eV on Cr)", "starting_structure": "a calculated one from the Materials Project"}, "values": {"lines_allowed_by_symmetry": 22, "strongest_line_cm-1": null, "strongest_line_percent_of_area": null, "strongest_line_efficiency_1e-9_per_cm_per_sr": null, "total_efficiency_1e-9_per_cm_per_sr": null, "lines": [{"frequency_cm-1": 64, "symmetry": "E2g", "kinetic_energy_and_motion": "Ba 78%"}, {"frequency_cm-1": 98, "symmetry": "E1g", "kinetic_energy_and_motion": "Ba 82%"}, {"frequency_cm-1": 112, "symmetry": "A1g", "kinetic_energy_and_motion": "Ba 98%"}, {"frequency_cm-1": 115, "symmetry": "E2g", "kinetic_energy_and_motion": "Ba 93%"}, {"frequency_cm-1": 158, "symmetry": "E1g", "kinetic_energy_and_motion": "Ta 42%, O 31%, Ba 17%"}, {"frequency_cm-1": 162, "symmetry": "E2g", "kinetic_energy_and_motion": "Ta 35%, Ba 26%, O 26%"}, {"frequency_cm-1": 202, "symmetry": "A1g", "kinetic_energy_and_motion": "Ta 88%"}, {"frequency_cm-1": 214, "symmetry": "E2g", "kinetic_energy_and_motion": "O 51%, Cr 26%, Ta 20%"}, {"frequency_cm-1": 270, "symmetry": "E1g", "kinetic_energy_and_motion": "Ta 44%, O 34%, Cr 22%"}, {"frequency_cm-1": 283, "symmetry": "E2g", "kinetic_energy_and_motion": "O 68%, Ta 30%"}, {"frequency_cm-1": 311, "symmetry": "E1g", "kinetic_energy_and_motion": "Cr 55%, O 45%"}, {"frequency_cm-1": 369, "symmetry": "A1g", "kinetic_energy_and_motion": "Cr 72%, O 22%"}, {"frequency_cm-1": 372, "symmetry": "E2g", "kinetic_energy_and_motion": "O 94%"}, {"frequency_cm-1": 373, "symmetry": "E1g", "kinetic_energy_and_motion": "O 95%"}, {"frequency_cm-1": 396, "symmetry": "E2g", "kinetic_energy_and_motion": "O 76%, Cr 24%"}, {"frequency_cm-1": 428, "symmetry": "E1g", "kinetic_energy_and_motion": "O 93%; stretches Cr–O"}, {"frequency_cm-1": 455, "symmetry": "A1g", "kinetic_energy_and_motion": "O 81%, Cr 17%"}, {"frequency_cm-1": 525, "symmetry": "E2g", "kinetic_energy_and_motion": "O 80%, Cr 20%; stretches Cr–O"}, {"frequency_cm-1": 594, "symmetry": "E1g", "kinetic_energy_and_motion": "O 98%; stretches Ta–O and Cr–O"}, {"frequency_cm-1": 600, "symmetry": "E2g", "kinetic_energy_and_motion": "O 97%; stretches Ta–O and Cr–O"}, {"frequency_cm-1": 622, "symmetry": "A1g", "kinetic_energy_and_motion": "O 92%; stretches Cr–O"}, {"frequency_cm-1": 781, "symmetry": "A1g", "kinetic_energy_and_motion": "O 97%; stretches Ta–O and Cr–O"}], "optical_modes_by_where_symmetry_allows_them": {"Raman": "6A1g + 7E1g + 9E2g", "infrared": "9A2u + 12E1u", "neither Raman nor infrared": "2A1u + 2A2g + 7B1g + 3B1u + B2g + 9B2u + 11E2u"}}, "ground_state": {"method": "r²SCAN+U", "program": "dft", "energy_above_hull_meV_per_atom": 0, "magnetic_order": "antiferromagnetic"}, "notes_on_the_results": {"notes": ["The lines' areas aren't calculated. They are calculated only for cells of up to 600 valence electrons, semicore shells included, and this one has 664.", "A separate calculation of its harmonic spectrum, by frozen waves, found no imaginary mode at its own wavevectors."]}, "run_times": {"this_property": ["r²SCAN+U finite-difference Γ-point phonons with their ground state (80 atoms, 16 k-points, spin-polarised): 32 min on 16 vCPUs (AMD EPYC)."]}}